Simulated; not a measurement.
{"material": "monolayer WSSe (S side down) on W(110)", "family": "contacts to monolayer semiconductors", "design": {"channel": "S-down-WSSe", "contact": "W", "face": null}, "system": "monolayer WSSe (S side down) on W(110)", "channel": "WSSe (S side down)", "contact": "W", "contact_structure": "bcc", "contact_face": "(110)", "method": "One unstrained sheet on a slab of the contact, relaxed in r²SCAN+rVV10 by our DFT code, with 0.1 eV of Gaussian smearing, from a structure that the learned potential PET-MAD had chosen and relaxed. The free sheet's HSE06 band edges, with spin–orbit shifts from r²SCAN in VASP, are placed by the electrostatic potential at the sheet's innermost atoms. The values are the cells' weighted mean.", "check_against_measurements": {"summary": "Against published spectra of 18 monolayers on clean conductors (such as those of Bruix et al.), hole barriers were 0.20 eV off (root mean square, and 0.64 at worst), and the change from one channel to another 0.13 eV off, while three monolayer transistors' electron barriers (Xing et al. and Liu et al.) were 0.16 to 0.63 eV under the calculated ones. The change from one contact to another is much less sure: in those spectra it was 0.23 eV off, no better than predicting no change (0.20), and in devices, mostly of thicker flakes that were calculated as one sheet, it was 0.34 eV off against 0.42, a gain that rests on one laboratory's series, with only 5 of 14 large calculated changes measured at half their size or more. One more measured contact gave no result, as its relaxation didn't settle. A later comparison, with one spectrum each of MoSSe, WSSe, PtTe₂, phosphorene, arsenene and PbI₂ (such as that of Sakano et al.), was worse: their hole barriers were 0.38 eV off (0.73 for phosphorene), and a change of channel 0.41 eV, against 0.73 for predicting none. Beyond those, only the dichalcogenides of Mo and W, PtSe₂, InSe and GaSe were compared. The other properties, the metallic compounds and most of the other contacts weren't.", "properties": {"electron barrier": {"bar": "missed, with an error of 0.23 eV in a change of contact in spectra, against 0.20 for predicting no change, though it met the bar in devices and, over all the spectra, for a change of channel", "least_change_taken_as_resolved": "0.45 eV"}, "hole barrier": {"bar": "missed, with an error of 0.23 eV in a change of contact in spectra, against 0.20 for predicting no change, though it met the bar in devices and, over all the spectra, for a change of channel", "least_change_taken_as_resolved": "0.45 eV"}}, "failed": {"a barrier's change between two contacts, against spectra": "an error in a change of 0.23 eV, against a bar of 0.40 and 0.20 for predicting no change, though it beat that against devices"}}, "limits": "This is an ideal, clean and static contact to an undoped sheet, unlike a metal that is evaporated straight onto one. The free sheet's edges are moved rigidly, which leaves out the contact's screening of the gap and the mixing of their states. Barriers read from transistors can be far lower. Only pure Fe, Co and Ni have spin, and no charge density wave is looked for. The sheet can shift one thin slab's work function by up to about 0.3 eV.", "notes": ["its edges are moved with the potential at its middle, so once carriers enter a band that lies on one side, the barriers can be off by about 0.3 eV"], "caution": "Some of these results are doubtful; see the notes after them.", "definitions": "The electron barrier is the sheet's conduction edge less the Fermi level, and the hole barrier the Fermi level less its valence edge. The spacing is between the two facing planes of atoms. The work of separation parts the two without letting either relax.", "free_sheet": {"structure": "Janus 2H", "lattice_A": [3.233, 3.233], "ionisation_energy_eV": 5.964, "electron_affinity_eV": 4.034}, "values": {"electron_barrier_eV": 0.655, "hole_barrier_eV": 1.275, "work_function_of_slab_underside_eV": 5.023, "vacuum_level_change_on_adding_sheet_eV": -1.082, "rigid_work_of_separation_J_per_m2": 1.611, "spacing_between_outer_planes_A": 2.386}, "cells": [{"contact_thickness": "4 planes", "contact_strains": [0.0227, -0.0258], "area_A2": 63.36, "weight": 0.5, "values": {"electron_barrier_eV": 0.66, "hole_barrier_eV": 1.27, "work_function_of_slab_underside_eV": 5.042, "vacuum_level_change_on_adding_sheet_eV": -1.095, "rigid_work_of_separation_J_per_m2": 1.605, "spacing_between_outer_planes_A": 2.385}, "largest_force_eV_per_A": 0.018, "structure_from_learned_potential": {"cell_A": [[3.233, 0.0, 0.0], [-1.616, 19.599, 0.0], [0.0, 0.0, 26.323]], "symbols": ["W", "S", "Se", "W", "S", "Se", "W", "S", "Se", "W", "S", "Se", "W", "S", "Se", "W", "S", "Se", "W", "S", "Se", "W", "W", "W", "W", "W", "W", "W", "W", "W", "W", "W", "W", "W", "W", "W", "W", "W", "W", "W", "W", "W", "W", "W", "W", "W", "W", "W", "W", "W", "W", "W", "W", "W", "W", "W", "W"], "positions_A": [[0.626, 7.517, 17.607], [0.661, 9.34, 15.976], [0.702, 9.427, 19.236], [2.349, 10.332, 17.512], [2.477, 12.247, 15.966], [2.476, 12.176, 19.241], [0.9, 13.136, 17.562], [0.998, 15.029, 16.064], [0.965, 14.971, 19.315], [2.598, 15.921, 17.624], [2.608, 17.748, 16.033], [2.57, 17.821, 19.28], [0.936, 18.725, 17.554], [0.859, 20.594, 15.939], [0.831, 20.607, 19.219], [2.404, 21.538, 17.516], [2.263, 23.464, 16.03], [2.293, 23.363, 19.284], [0.64, 24.338, 17.612], [0.588, 26.186, 16.07], [0.628, 26.199, 19.323], [1.69, 2.178, 13.59], [-0.079, 0.009, 13.592], [1.799, 6.539, 13.65], [0.166, 4.342, 13.635], [1.623, 10.892, 13.587], [0.129, 8.726, 13.607], [1.431, 15.238, 13.649], [-0.132, 13.058, 13.61], [-0.166, 17.438, 13.633], [0.0, 2.178, 11.412], [1.616, 0.0, 11.412], [0.0, 6.533, 11.412], [1.616, 4.355, 11.412], [0.0, 10.888, 11.412], [1.616, 8.711, 11.412], [0.0, 15.244, 11.412], [1.616, 13.066, 11.412], [1.616, 17.421, 11.412], [1.616, 2.178, 9.163], [1.616, 19.599, 9.163], [1.616, 6.533, 9.163], [0.0, 4.355, 9.163], [1.616, 10.888, 9.163], [0.0, 8.711, 9.163], [1.616, 15.244, 9.163], [0.0, 13.066, 9.163], [0.0, 17.421, 9.163], [0.0, 2.178, 7.0], [0.0, 19.599, 7.0], [0.0, 6.533, 7.0], [1.616, 4.355, 7.0], [0.0, 10.888, 7.0], [1.616, 8.711, 7.0], [0.0, 15.244, 7.0], [1.616, 13.066, 7.0], [1.616, 17.421, 7.0]]}, "structure_after_dft": {"cell_A": [[3.233, 0.0, 0.0], [-1.616, 19.599, 0.0], [0.0, 0.0, 26.323]], "symbols": ["W", "S", "Se", "W", "S", "Se", "W", "S", "Se", "W", "S", "Se", "W", "S", "Se", "W", "S", "Se", "W", "S", "Se", "W", "W", "W", "W", "W", "W", "W", "W", "W", "W", "W", "W", "W", "W", "W", "W", "W", "W", "W", "W", "W", "W", "W", "W", "W", "W", "W", "W", "W", "W", "W", "W", "W", "W", "W", "W"], "positions_A": [[0.654, 7.501, 17.611], [0.646, 9.333, 15.965], [0.715, 9.424, 19.214], [2.346, 10.345, 17.504], [2.496, 12.286, 15.961], [2.493, 12.169, 19.253], [0.914, 13.142, 17.591], [0.987, 15.024, 16.07], [0.96, 14.971, 19.336], [2.592, 15.913, 17.643], [2.613, 17.736, 16.032], [2.567, 17.821, 19.277], [0.946, 18.722, 17.555], [0.891, 20.604, 15.913], [0.836, 20.603, 19.216], [2.426, 21.536, 17.524], [2.293, 23.461, 16.028], [2.316, 23.351, 19.295], [0.669, 24.324, 17.629], [0.627, 26.171, 16.064], [0.66, 26.191, 19.326], [1.706, 2.188, 13.586], [-0.056, 0.017, 13.601], [1.775, 6.541, 13.643], [0.164, 4.351, 13.645], [1.601, 10.899, 13.57], [0.104, 8.729, 13.619], [1.45, 15.244, 13.65], [-0.14, 13.065, 13.63], [-0.141, 17.437, 13.632], [0.0, 2.178, 11.418], [1.616, 0.0, 11.418], [0.0, 6.533, 11.418], [1.616, 4.355, 11.418], [0.0, 10.888, 11.418], [1.616, 8.711, 11.418], [0.0, 15.244, 11.418], [1.616, 13.066, 11.418], [1.616, 17.421, 11.418], [1.616, 2.178, 9.168], [1.616, 19.599, 9.168], [1.616, 6.533, 9.168], [0.0, 4.355, 9.168], [1.616, 10.888, 9.168], [0.0, 8.711, 9.168], [1.616, 15.244, 9.168], [0.0, 13.066, 9.168], [0.0, 17.421, 9.168], [0.0, 2.178, 6.995], [0.0, 19.599, 6.995], [0.0, 6.533, 6.995], [1.616, 4.355, 6.995], [0.0, 10.888, 6.995], [1.616, 8.711, 6.995], [0.0, 15.244, 6.995], [1.616, 13.066, 6.995], [1.616, 17.421, 6.995]]}}, {"contact_thickness": "5 planes", "contact_strains": [0.0227, -0.0258], "area_A2": 63.36, "weight": 0.5, "values": {"electron_barrier_eV": 0.65, "hole_barrier_eV": 1.28, "work_function_of_slab_underside_eV": 5.004, "vacuum_level_change_on_adding_sheet_eV": -1.069, "rigid_work_of_separation_J_per_m2": 1.618, "spacing_between_outer_planes_A": 2.386}, "largest_force_eV_per_A": 0.017, "structure_from_learned_potential": {"cell_A": [[3.233, 0.0, 0.0], [-1.616, 19.599, 0.0], [0.0, 0.0, 28.574]], "symbols": ["W", "S", "Se", "W", "S", "Se", "W", "S", "Se", "W", "S", "Se", "W", "S", "Se", "W", "S", "Se", "W", "S", "Se", "W", "W", "W", "W", "W", "W", "W", "W", "W", "W", "W", "W", "W", "W", "W", "W", "W", "W", "W", "W", "W", "W", "W", "W", "W", "W", "W", "W", "W", "W", "W", "W", "W", "W", "W", "W", "W", "W", "W", "W", "W", "W", "W", "W", "W"], "positions_A": [[0.635, 7.548, 19.856], [0.674, 9.376, 18.228], [0.715, 9.456, 21.488], [2.364, 10.365, 19.768], [2.496, 12.283, 18.23], [2.491, 12.205, 21.502], [0.915, 13.168, 19.825], [1.005, 15.054, 18.32], [0.972, 15.005, 21.574], [2.603, 15.948, 19.878], [2.607, 17.772, 18.281], [2.57, 17.85, 21.529], [0.934, 18.752, 19.802], [0.853, 20.624, 18.192], [0.826, 20.631, 21.472], [2.4, 21.564, 19.772], [2.262, 23.489, 18.287], [2.294, 23.391, 21.539], [0.642, 24.366, 19.866], [0.594, 26.212, 18.321], [0.636, 26.231, 21.574], [1.695, 2.178, 15.843], [-0.074, 0.008, 15.843], [1.799, 6.541, 15.901], [0.169, 4.342, 15.889], [1.614, 10.891, 15.839], [0.125, 8.726, 15.858], [1.43, 15.238, 15.902], [-0.137, 13.056, 15.866], [-0.164, 17.438, 15.884], [0.0, 2.178, 13.666], [1.616, 0.0, 13.666], [0.0, 6.533, 13.666], [1.616, 4.355, 13.666], [0.0, 10.888, 13.666], [1.616, 8.711, 13.666], [0.0, 15.244, 13.666], [1.616, 13.066, 13.666], [1.616, 17.421, 13.666], [1.616, 2.178, 11.408], [1.616, 19.599, 11.408], [1.616, 6.533, 11.408], [0.0, 4.355, 11.408], [1.616, 10.888, 11.408], [0.0, 8.711, 11.408], [1.616, 15.244, 11.408], [0.0, 13.066, 11.408], [0.0, 17.421, 11.408], [0.0, 2.178, 9.163], [0.0, 19.599, 9.163], [0.0, 6.533, 9.163], [1.616, 4.355, 9.163], [0.0, 10.888, 9.163], [1.616, 8.711, 9.163], [0.0, 15.244, 9.163], [1.616, 13.066, 9.163], [1.616, 17.421, 9.163], [1.616, 2.178, 7.0], [0.0, 0.0, 7.0], [1.616, 6.533, 7.0], [0.0, 4.355, 7.0], [1.616, 10.888, 7.0], [0.0, 8.711, 7.0], [1.616, 15.244, 7.0], [0.0, 13.066, 7.0], [0.0, 17.421, 7.0]]}, "structure_after_dft": {"cell_A": [[3.233, 0.0, 0.0], [-1.616, 19.599, 0.0], [0.0, 0.0, 28.574]], "symbols": ["W", "S", "Se", "W", "S", "Se", "W", "S", "Se", "W", "S", "Se", "W", "S", "Se", "W", "S", "Se", "W", "S", "Se", "W", "W", "W", "W", "W", "W", "W", "W", "W", "W", "W", "W", "W", "W", "W", "W", "W", "W", "W", "W", "W", "W", "W", "W", "W", "W", "W", "W", "W", "W", "W", "W", "W", "W", "W", "W", "W", "W", "W", "W", "W", "W", "W", "W", "W"], "positions_A": [[0.651, 7.534, 19.857], [0.65, 9.372, 18.211], [0.719, 9.454, 21.465], [2.35, 10.374, 19.755], [2.504, 12.312, 18.215], [2.496, 12.198, 21.504], [0.916, 13.171, 19.841], [0.991, 15.049, 18.317], [0.962, 15.005, 21.581], [2.593, 15.943, 19.886], [2.612, 17.77, 18.274], [2.563, 17.854, 21.516], [0.942, 18.758, 19.796], [0.876, 20.649, 18.154], [0.827, 20.631, 21.465], [2.415, 21.565, 19.774], [2.282, 23.489, 18.281], [2.308, 23.381, 21.543], [0.664, 24.356, 19.878], [0.622, 26.201, 18.312], [0.656, 26.225, 21.572], [1.713, 2.187, 15.834], [-0.06, 0.013, 15.846], [1.782, 6.544, 15.889], [0.172, 4.351, 15.893], [1.597, 10.899, 15.81], [0.112, 8.727, 15.867], [1.444, 15.246, 15.895], [-0.147, 13.064, 15.879], [-0.147, 17.439, 15.878], [0.0, 2.178, 13.664], [1.616, 0.0, 13.664], [0.0, 6.533, 13.664], [1.616, 4.355, 13.664], [0.0, 10.888, 13.664], [1.616, 8.711, 13.664], [0.0, 15.244, 13.664], [1.616, 13.066, 13.664], [1.616, 17.421, 13.664], [1.616, 2.178, 11.423], [1.616, 19.599, 11.423], [1.616, 6.533, 11.423], [0.0, 4.355, 11.423], [1.616, 10.888, 11.423], [0.0, 8.711, 11.423], [1.616, 15.244, 11.423], [0.0, 13.066, 11.423], [0.0, 17.421, 11.423], [0.0, 2.178, 9.173], [0.0, 19.599, 9.173], [0.0, 6.533, 9.173], [1.616, 4.355, 9.173], [0.0, 10.888, 9.173], [1.616, 8.711, 9.173], [0.0, 15.244, 9.173], [1.616, 13.066, 9.173], [1.616, 17.421, 9.173], [1.616, 2.178, 7.003], [0.0, 0.0, 7.003], [1.616, 6.533, 7.003], [0.0, 4.355, 7.003], [1.616, 10.888, 7.003], [0.0, 8.711, 7.003], [1.616, 15.244, 7.003], [0.0, 13.066, 7.003], [0.0, 17.421, 7.003]]}}], "notes_on_the_results": {"notes": ["the sheet is polar, so its ionisation energy and affinity are those of the side that faces the contact; on the free sheet's far side the vacuum level differs from that side's by −0.71 eV, in r²SCAN", "the sheet is chemically bound, by over 1 J/m², so mixed states may lie in its gap, and the barriers only say where the free sheet's edges would lie"]}, "run_times": ["starting structure from the learned potential PET-MAD, 2 runs (57 to 66 atoms): 46 to 52 s each on 16 vCPUs (AMD EPYC).", "r²SCAN+rVV10 relaxation in our DFT code, 2 runs (57 to 66 atoms): 248 to 331 s each on 16 vCPUs (AMD EPYC).", "r²SCAN+rVV10 single point in our DFT code, 2 runs (57 to 66 atoms): 323 to 408 s each on 16 vCPUs (AMD EPYC, Intel Xeon).", "r²SCAN+rVV10 single points on the whole and its two parts in our DFT code, 2 runs (57 to 66 atoms): 381 to 490 s each on 16 vCPUs (AMD EPYC, Intel Xeon)."]}